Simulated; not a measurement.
{"formula": "Cs2NaNdI6", "space_group": "Fm-3m", "property": "refractive index and optical absorption", "method": {"name": "r²SCAN+rVV10 by independent particles, moved to HSE06's gap, without excitons, local fields, phonons or spin–orbit coupling", "program": "our DFT code", "known_error": "We have no test with 4f electrons held in the core, and in our tests on 54 other crystals with direct gaps over 1.2 eV, it missed the refractive index measured below the gap by 3% on average."}, "notes": ["If p, d or f levels of I form a band edge, spin–orbit coupling mixes them, which can brighten a weak or forbidden transition, though not one that parity forbids. The 4f electrons of Nd are held in the core, so every transition from or to them is missing, and the real crystal can absorb light below these onsets.", "The onsets rest on HSE06's gap, which is too narrow in such halides, and leave out excitons, which lower a real edge and so take back part of that error. In our tests on five, that gap lay from 1.5 eV under the measured edge of absorption to 0.3 above it.", "The remaining notes are on the crystal's structure and ground state.", "Nd is calculated as trivalent, with its 4f electrons held in the core, so their moment and levels are left out. Its PAW file is pslibrary's, regenerated with an added f projector that was set by agreement with VASP.", "The gap in r²SCAN+rVV10 is usually too narrow, but the 4f levels that are left out, above all Pr's and Tb's, can really lie inside a wide gap, and make the real one narrower still.", "With spin–orbit coupling a gap in r²SCAN+rVV10 is usually too narrow, so it needn't be nearer the real one than the gap without.", "The ground state's values with spin–orbit coupling are our DFT code's without it, plus the changes that VASP finds in r²SCAN, since our DFT code can't add it with our PAW files that hold 4f electrons in the core."], "caution": "Some of these results are doubtful; see the notes after them.", "structure": {"cell": {"a": 12.265}, "sites": [["Cs", "8c", 0.25, 0.25, 0.25], ["Na", "4a", 0, 0, 0], ["Nd", "4b", 0.5, 0.5, 0.5], ["I", "24e", 0.2492, 0, 0]], "relaxed_in": "r²SCAN+rVV10", "starting_structure": "a guess, made by putting other elements into another crystal's structure, and relaxing or resizing it with learned potentials"}, "values": {"refractive_index_at_long_wavelengths": 1.89, "electronic_permittivity": 3.58, "refractive_index_at_589_nm": 1.96, "abbe_number": 18, "onset_of_direct_absorption_at_1_per_μm_eV": 4.19, "onset_above_band_gap_eV": 0.16, "onset_of_direct_absorption_at_10_per_μm_eV": 4.37, "direct_absorption_at_589_nm_per_μm": 0, "efficiency_of_an_ideal_solar_cell_0.5_μm_thick_by_direct_absorption_percent": 0.0}, "ground_state": {"method": "r²SCAN+rVV10", "program": "our DFT code", "energy_above_hull_meV_per_atom": 27, "magnetic_order_without_4f_moments": "none"}, "notes_on_the_results": {"notes": ["Every transition is moved up by 0.58 eV, which makes the least direct gap 4.03 eV, as in HSE06. That is also its band gap.", "The transition across r²SCAN+rVV10's least direct gap, at Γ, is forbidden or nearly so: its Kane energy 2|p|²/m is under 0.01 eV. The first transition at that point whose mean Kane energy is 1 eV or more lies 0.25 eV higher.", "Up to 11 eV, the mean ε₂, smoothed by 0.1 eV, has peaks of 4.9 at 4.6 eV, 6.5 at 7.0 eV, 5.4 at 7.9 eV and 3.6 at 9.7 eV.", "Spin–orbit coupling, which is left out, narrows the least direct gap by an estimated 0.24 eV, and may move the onsets by as much.", "The remaining notes are on the crystal's structure and ground state.", "The ground state's band edges weren't searched for again with spin–orbit coupling, so its gap with that may be too wide."]}, "run_times": {"this_property": ["Our DFT code, HSE06 single point with band energies (10 atoms, 16 k-points, bands at 2 k-points): 75 s on 16 vCPUs (Intel Xeon).", "Our DFT code, r²SCAN+rVV10 single point with independent-particle optics (10 atoms, 4×4×4 k-mesh, 151 bands, k·p interpolation between the k-points): 60 s on 4 vCPUs (Intel Xeon).", "Our DFT code, r²SCAN+rVV10 single point with independent-particle optics (10 atoms, 4×4×4 k-mesh, 1 k-point for the optics, 34 empty bands): 57 s on 4 vCPUs (Intel Xeon).", "Together these used 28 vCPU-minutes."]}}